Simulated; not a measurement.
{"formula": "ZrZn", "space_group": "Pm-3m", "property": "surface energy and work function", "of": {"face": "(1 1 1)", "terminations": ["Zr, with Zn at 0.96 Å beneath it as cut", "Zn, with Zr at 0.96 Å beneath it as cut"]}, "method": {"name": "r²SCAN on a slab", "program": "dft", "known_error": "In our r²SCAN tests, work functions were 0.2 eV too low on average and up to 0.7 (37 faces of 16 crystals), and five elements' mean surface energies within 21% of measurement; compounds' are untested."}, "notes": ["The surface stress is rough: in our test on one face of a metal, it went from 0.8 to 1.9 N/m with the mesh and the thickness.", "The cut breaks 31.4 Zr–Zn (2.88 Å), 15.7 Zn–Zn (3.32 Å) and 15.7 Zr–Zr (3.32 Å) bonds per nm², for the two new faces together.", "The slab's two sides differ, so its energy and stress are their means, and any pair of numbers is in the order of the terminations.", "The slab is bare and stoichiometric. A learned potential (PET-OMat) chose its cut and starting positions, from which r²SCAN relaxed it, with its middle held. A reconstruction may have been missed, and no other thickness was tried."], "structure": {"cell": {"a": 3.323}, "sites": [["Zr", "1a", 0, 0, 0], ["Zn", "1b", 0.5, 0.5, 0.5]], "relaxed_in": "r²SCAN", "starting_structure": "a measured one from the Crystallography Open Database", "slab": {"atoms": 16, "thickness_A": 15.3, "surface_cell": {"a": 4.7, "b": 4.7, "gamma": 60.0}}}, "values": {"mean_surface_energy_J_per_m2": 1.98, "work_function_eV": [2.93, 4.43], "mean_tensile_surface_stress_averaged_over_directions_N_per_m": 1.1, "outer_atoms_move_out_from_slab_middle_A": [{"Zr": -0.21}, {"Zn": -0.19}]}, "ground_state": {"method": "r²SCAN", "program": "dft", "energy_above_hull_meV_per_atom": 0, "magnetic_order": "none"}, "notes_on_the_results": {"notes": ["Another cut of this face gives 1.94 J/m²."]}, "run_times": {"this_property": ["The learned potential PET-OMat, first guess at the structure, which DFT may not use (2 atoms): 10 s on 4 vCPUs (Intel Xeon).", "The learned potential PET-OMat, screening and relaxations of candidate slabs, 3 runs (at most 112 atoms): from 21 s (1 face) to 45 s (7 faces) on 16 vCPUs (AMD EPYC), summing to 90 s.", "r²SCAN relaxation in a fixed cell, 4 runs (cell with vacuum): from 9 s (10 atoms, 121 k-points, 3 steps) to 37 s (32 atoms, 40 k-points, 5 steps) on 16 vCPUs (AMD EPYC), summing to 78 s.", "r²SCAN single point, 3 runs (cell with vacuum): from 9 s (16 atoms, 144 k-points) to 36 s (32 atoms, 84 k-points) on 16 vCPUs (AMD EPYC), summing to 61 s.", "r²SCAN single point, 5 runs: from 12 s (2 atoms, 5,780 k-points) to 38 s (4 atoms, 2,856 k-points) on 4 vCPUs (AMD EPYC), summing to 1.9 min.", "Together these used 69 vCPU-minutes.", "These runs were for 4 cuts of its faces together."]}}